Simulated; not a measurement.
{"formula": "Ag3Au4Ga", "space_group": "I4/mmm", "property": "relaxed structure and formation energy", "method": {"name": "r²SCAN", "program": "dft", "known_error": "On alloys and other crystals with few anions or none in our tests, it missed measured formation enthalpies by 0.05 eV per atom and volumes by 1.5% on average. Its competing phases and elements may have used any of our builds. Put on one zero, their energies agreed within 0.13 meV per atom in nine of ten, but about one magnetic run in fifty ended in another state."}, "notes": ["A learned potential took the relaxation's first steps, and DFT finished it. No distortion of lower symmetry was looked for, except any that an order of spins or orbitals brings, so the crystal may be unstable against one.", "The values with spin–orbit coupling rest on a further run, with no atom moved. All the others leave it out.", "The hull is built from a list of measured and predicted phases of these elements, in the same method. Most of those were relaxed by a learned potential and then loosely by DFT, which in a few left the potential's cell as it was.", "In our tests the cohesive energies of 22 transition metals missed by 0.4 eV per atom on average, and a compound carries its elements' errors in proportion.", "The states at the Fermi level are averaged over about 0.1 eV.", "A label such as Ag1 counts that element's sites, in the structure's order.", "The formation energy is relative to fcc Ag, fcc Au and α-Ga.", "Our list of phases has no other structure of this formula, so none was compared."], "values": {"formation_energy_eV_per_atom": -0.074, "energy_above_hull_meV_per_atom": 39, "cohesive_energy_eV_per_atom": 3.22, "band_gap_eV": 0.0, "states_at_fermi_level_per_eV_per_atom": 0.25, "unenhanced_sommerfeld_coefficient_mJ_per_K2_per_mol_of_atoms": 0.58, "density_g_per_cm3": 14.24, "volume_Å3_per_atom": 17.21, "magnetic_order": "none", "formation_energy_with_spin_orbit_eV_per_atom": -0.074, "band_gap_with_spin_orbit_eV": 0.0, "states_at_fermi_level_with_spin_orbit_per_eV_per_atom": 0.25, "dimensions_of_bonding": 3, "is_polar": false, "nearest_neighbours_Å": {"Ag–Au": 2.85, "Au–Ga": 2.85}, "neighbours": {"Ag1": "8 Au at 2.85 Å and 4 Ga at 2.93 Å [cuboctahedron]", "Ag2": "8 Au (4 at 2.90 and 4 at 2.94 Å) and 4 Ag at 2.93 Å [cuboctahedron]", "Au": "6 Ag (2 at 2.85, 2 at 2.90 and 2 at 2.94 Å), 2 Ga at 2.85 Å and 4 Au at 2.93 Å [cuboctahedron]", "Ga": "8 Au at 2.85 Å and 4 Ag at 2.93 Å [cuboctahedron]"}, "lowest_mixture_of_other_formulas": [{"formula": "AgAu", "space_group": "P4/mmm", "share_of_atoms": 0.75, "formation_energy_eV_per_atom": -0.079, "structure_is_by_analogy": true}, {"formula": "AuGa", "space_group": "Pnma", "share_of_atoms": 0.25, "formation_energy_eV_per_atom": -0.219, "structure_is_from": "the Materials Project"}], "energy_above_that_mixture_meV_per_atom": 39}, "structure": {"cell": {"a": 4.14, "c": 16.067}, "sites": [["Ag", "2a", 0, 0, 0], ["Ag", "4e", 0, 0, 0.2483], ["Au", "8g", 0, 0.5, 0.1219], ["Ga", "2b", 0, 0, 0.5]], "relaxed_in": "r²SCAN", "before_relaxation": {"source": "a calculated one from the Alexandria database", "space_group": "I4/mmm", "cell": {"a": 4.171, "c": 16.371}, "sites": [["Ag", "2a", 0, 0, 0], ["Ag", "4e", 0, 0, 0.2485], ["Au", "8g", 0, 0.5, 0.1225], ["Ga", "2b", 0, 0, 0.5]]}}, "notes_on_the_results": {"notes": ["No lower state came from starting with parallel spins."]}, "run_times": {"relaxation_and_ground_state": ["The learned potential PET-MAD, first guess at the structure, which DFT may not use (8 atoms): 11 s on 4 vCPUs (AMD EPYC).", "r²SCAN single point, 5 runs (8 atoms): from 8 s (243 k-points, light settings) to 15 s (675 k-points) on 4 vCPUs (AMD EPYC), summing to 54 s.", "r²SCAN relaxation (8 atoms, 400 k-points, 6 steps): 11 s on 16 vCPUs (AMD EPYC).", "r²SCAN single point with band energies (8 atoms, 400 k-points, bands at 157 k-points): 23 s on 4 vCPUs (AMD EPYC).", "r²SCAN single point with density of states (8 atoms, 147 k-points, 1,176-point k-mesh for the density of states): 16 s on 4 vCPUs (AMD EPYC).", "r²SCAN+SOC single point with density of states (8 atoms, 147 k-points, 1,176-point k-mesh for the density of states): 16 s on 16 vCPUs (AMD EPYC).", "Together these used 14 vCPU-minutes."]}}